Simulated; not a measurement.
{"formula": "Ba5Mg4Zn", "space_group": "P4/mmm", "property": "Bader charges", "method": {"name": "r²SCAN, with Bader's analysis of the density", "program": "our DFT code", "known_error": "In our tests on over 100 crystals, our DFT code's and VASP's mean charges of an element differed by 0.01 e in the median, and by about 0.3 e at most, in perchlorates, where our DFT code's match a calculation with all the electrons."}, "notes": ["Sites are numbered by element in the order of the structure's list, and are given only where an element's atoms differ by 0.05 e or more.", "A Bader charge is not an oxidation state: in a salt it's usually smaller, and in an alloy it also counts how the atoms share the space.", "Our own script averages the atoms' charges, and gives any maximum of the density on a bond between two like atoms of a non-metal or metalloid to those atoms.", "Electrons between the atoms, as in an electride, count as an atom's unless the density has a maximum there."], "values": {"mean_charges_e": {"Ba": 0.93, "Mg": -0.86, "Zn": -1.17}, "charges_of_unlike_sites_e": {"Ba1": 0.89, "Ba2": 0.89, "Ba3": 0.98}, "mean_basin_volumes_Å3": {"Ba": 35.6, "Mg": 45.9, "Zn": 40.6}}, "structure": {"cell": {"a": 4.272, "c": 22.028}, "sites": [["Ba", "1a", 0, 0, 0], ["Ba", "2g", 0, 0, 0.2048], ["Ba", "2g", 0, 0, 0.4118], ["Mg", "2h", 0.5, 0.5, 0.1028], ["Mg", "2h", 0.5, 0.5, 0.3068], ["Zn", "1d", 0.5, 0.5, 0.5]], "relaxed_in": "r²SCAN", "starting_structure": "a calculated one from the Alexandria database"}, "ground_state": {"method": "r²SCAN", "program": "our DFT code", "energy_above_hull_meV_per_atom": 33, "magnetic_order": "none"}, "run_times": {"this_property": ["Our DFT code, r²SCAN single point with Bader charges (10 atoms, 256 k-points): 33 s on 4 vCPUs (AMD EPYC)."]}}